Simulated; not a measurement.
{"formula": "CuIn2PS2", "space_group": "I-4m2", "property": "point defect", "of": {"defect": "Ho on In's site"}, "method": {"name": "r²SCAN supercell at one k-point, searched from several starting structures in PBEsol, corrected for its size, and set against HSE06's band edges, with the 4f electrons of Ho held in the core, as many as Ho³⁺ has", "program": "VASP 6.6.1, with our DFT code for the band edges and the permittivity, and pydefect 0.10.1 for the correction", "known_error": "This sort of defect wasn't checked systematically, but donors' levels deeper than 0.1 eV were 0.4 eV from measured ones on average, and anion vacancies' 0.6 eV; any level at which the 4f shell of Ho gains or loses an electron is missing, and so is any charge that needs one; formation energies were 0.5 eV off for Schottky and Frenkel pairs, nearly all in halides, and a like calculation of neutral oxygen vacancies was 0.8 eV off."}, "notes": ["Charges from +2 to −2 were calculated, in a supercell of 54 atoms whose images lie 12.0 Å apart. There, at one mean-value k-point, away from Γ, VASP relaxed 15 defect structures with PBEsol, and then, with r²SCAN, the best at each charge that the defect held. A relaxation stops, often at its first step in the second functional, once it is predicted to gain under 4 meV more in the first or 8 meV in the second, and that gain is counted. One that runs out of steps may have up to 50 meV left. The size correction (after Kumagai and Oba) uses a static permittivity of 11.1 to 11.8 by axis, from our DFT code's perturbation theory with r²SCAN. That functional gives this crystal a direct gap of only 0.22 eV, so the permittivity is a rough one, from a coarse k-mesh that avoids the points of high symmetry.", "The 4f electrons of Ho are held in the core, so any band edge, level or trapping that they would bring is left out.", "An electron that might trap itself beside it wasn't sought. Only the nearest neighbours are listed, so longer bonds may be left out.", "The remaining notes are on the crystal's structure and ground state.", "r²SCAN puts Cu's and Ag's filled d levels too high, so such a compound's gap is typically 0.6 to 1.1 eV too narrow, and can close."], "values": {"host_band_gap_eV": 0.98, "stable_charges": [0], "transition_levels": [], "formation_energy_with_fermi_level_at_valence_band_top_eV": {"0": 1.44}, "formation_energy_with_fermi_level_in_mid_gap_eV": 1.44, "growth_for_these_energies": {"favours_the_defect": "most", "chemical_potentials_from_elements_at_0_K_eV": {"Ho": -4.4, "In": -0.39}, "in_equilibrium_with": ["the phases into which the crystal would decompose, in its place", "elemental Cu", "solid InP from the Materials Project", "solid CuInS₂ from the Materials Project", "solid Cu₂P from Alexandria", "solid Ho₂S₃ (structure by analogy)"]}}, "structure": {"cell": {"a": 4.039, "c": 16.707}, "sites": [["Cu", "2a", 0, 0, 0], ["In", "4e", 0, 0, 0.3409], ["P", "2c", 0, 0.5, 0.25], ["S", "4f", 0, 0.5, 0.5699]], "relaxed_in": "r²SCAN", "starting_structure": "a calculated one, made by putting other elements into a structure from the Materials Project or the Crystallography Open Database and relaxing it with the learned potential PET-OMat"}, "ground_state": {"method": "r²SCAN", "program": "our DFT code", "energy_above_hull_meV_per_atom": 16, "magnetic_order": "none"}, "notes_on_the_results": {"notes": ["Aligned by the mean electrostatic potential, HSE06's valence-band top lies 0.64 eV below r²SCAN's, and its conduction-band bottom 0.10 eV above r²SCAN's, whose gap is 0.24 eV with the supercell's settings. Unless it is said below, a deep level stays put while those edges move, so its depth changes by that edge's shift.", "The defect is neutral at every Fermi level, with no level in the gap.", "At a charge of 0, it has 2 S at 2.58 Å and 2 P at 2.74 Å, where In had 2 S at 2.51 Å and 2 P at 2.53 Å, and lies 0.7 Å off the site.", "These energies put the crystal 16 meV per atom above its competing phases of other formulas, which is within the functional's error, so it is taken as level with them, which narrows the chemical potentials' range or fixes them."]}, "run_times": {"this_property": ["Our DFT code, r²SCAN single point (6 atoms, 64 k-points): 7 s on 4 vCPUs (AMD EPYC).", "Our DFT code, HSE06 single point with band energies, 2 runs (6 atoms, 147 k-points): 39 s (bands at 1 k-point) and 53 s (bands at 3 k-points) on 16 vCPUs (AMD EPYC).", "Our DFT code, HSE06 single point (6 atoms, 147 k-points): 48 s on 16 vCPUs (Intel Xeon).", "Our DFT code, r²SCAN single point with band energies (6 atoms, 147 k-points, bands at 4 k-points): 7 s on 4 vCPUs (AMD EPYC).", "Our DFT code, r²SCAN DFPT permittivity and Born charges with their ground state (6 atoms, 64 k-points): 2.6 min on 4 vCPUs (AMD EPYC).", "Our DFT code, r²SCAN DFPT Γ-point phonons with their ground state (6 atoms, 64 k-points): 11 min on 4 vCPUs (AMD EPYC).", "pydefect, finite-size charge corrections, 12 runs: 2 to 3 s each on 4 vCPUs, summing to 26 s.", "Its runs, timed or not, include those on the perfect crystal, and any on an element, but not those behind its hull of competing phases."]}}